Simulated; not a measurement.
{"formula": "AuAlTe2", "space_group": "Ibam", "property": "point defect", "of": {"defect": "Al vacancy"}, "method": {"name": "HSE06 supercell at one k-point, with the atoms held where r²SCAN+rVV10 left them after a search in PBEsol, and corrected for its size", "program": "VASP 6.6.1, with our DFT code for the band gap and the permittivities, and pydefect 0.10.1 for the correction", "known_error": "This sort of defect wasn't checked systematically, but donors' levels deeper than 0.1 eV were 0.3 eV from measured ones on average, and anion vacancies' 0.5 eV; it binds localised holes less deeply than our study in r²SCAN, by up to 2 eV in the widest gaps."}, "notes": ["Charges from +3 to −3 were calculated, in a supercell of 48 atoms whose images lie 11.9 Å apart. There, at one mean-value k-point, away from Γ, VASP relaxed 37 defect structures with PBEsol, and then, with r²SCAN+rVV10, the best at each charge that the defect held. A relaxation stops, often at its first step in the second functional, once it is predicted to gain under 4 meV more in the first or 8 meV in the second, and that gain is counted. One that runs out of steps may have up to 50 meV left. The size correction (after Kumagai and Oba) uses a static permittivity of 7.5 to 11.1 by axis.", "Only the nearest neighbours are listed, so longer bonds may be left out.", "The remaining notes are on the crystal's structure and ground state.", "Without spin–orbit coupling, a narrow gap in r²SCAN+rVV10 of a compound of Sb, Te, Hg or Tl can be too wide as well as too narrow."], "caution": "Some of these results are doubtful; see the notes after them.", "structure": {"cell": {"a": 7.119, "b": 9.928, "c": 6.623}, "sites": [["Au", "4c", 0, 0, 0], ["Al", "4b", 0.5, 0, 0.25], ["Te", "8j", 0.2004, 0.3496, 0]], "relaxed_in": "r²SCAN+rVV10", "starting_structure": "a calculated one from the Open Quantum Materials Database"}, "values": {"host_band_gap_eV": 1.4, "stable_charges": [1, 0, -1, -3], "further_charges_may_be_stable": true, "transition_levels": [{"charges": "+1/0", "above_valence_band_eV": 0.12, "below_conduction_band_eV": 1.29}, {"charges": "0/-1", "above_valence_band_eV": 0.38, "below_conduction_band_eV": 1.02}, {"charges": "-1/-3", "above_valence_band_eV": 1.35, "below_conduction_band_eV": 0.06}]}, "ground_state": {"method": "r²SCAN+rVV10", "program": "our DFT code", "energy_above_hull_meV_per_atom": 7, "magnetic_order": "none"}, "notes_on_the_results": {"notes": ["VASP then ran HSE06 on six of the defect's structures and on the perfect cell, with the atoms held. Those are the states that were stable in r²SCAN or might become so, and the hybrid hasn't tested any other charge. The valence-band top is the perfect cell's highest level, moved by r²SCAN's step from its k-point to the true top, and the gap of 1.4 eV is HSE06's by our DFT code. These values leave out spin–orbit coupling, which narrows the ground state's gap by 0.08 eV.", "As the Fermi level rises through the gap, the defect's charge goes from +1 to 0, then −1, then −3. (+1/0) lies 0.12 eV above the valence-band top and 1.29 eV below the conduction-band bottom. (0/−1) lies 0.38 eV above the valence-band top and 1.02 eV below the conduction-band bottom. (−1/−3) lies 1.35 eV above the valence-band top and 0.06 eV below the conduction-band bottom. It takes more than one electron at once, but there the charge −2 lies 0.04 eV higher, so near that a negative U isn't shown.", "Counting from the valence-band top, the study from r²SCAN+rVV10's energies, in the same gap, has (+1/0) at 0.20 eV; (0/−1) at 0.48 eV; (−1/−2) at 1.18 eV; (−2/−3) at 1.35 eV. That study's energy at a charge of −2 isn't plain r²SCAN's, whose self-interaction tends to spread a carrier. The trapped hole's energy is taken from its orbital, as calculated in the same structure without that carrier.", "At a charge of −3, its 4 nearest Te (at first 2.65 Å away) move about 0.1 Å outwards. At a charge of −1, its 4 nearest Te (at first 2.65 Å away) move by up to 0.3 Å outwards and 0.7 Å inwards, and two Te have formed a bond of 2.89 Å. At a charge of 0, with one unpaired electron and 55% of the atoms' spin on one Te, its 4 nearest Te (at first 2.65 Å away) move by up to 0.3 Å outwards and 0.7 Å inwards, and two Te have formed a bond of 2.90 Å. At a charge of +1, one Te atom nearby moves 1.8 Å towards the site, and then has 1 Au at 2.73 Å, 2 Te at 2.86 to 2.89 Å and 1 Al at 3.17 Å.", "With self-interaction taken out, the study in r²SCAN traps a hole 1.35 eV from the valence-band top, at a charge of −2. Methods can differ by half an eV or more on such a carrier, even on one structure.", "At a charge of −1 or above, the vacancy's holes can bond the anions around it in many ways. So further starting structures brought those anions together, or moved one towards the empty site. The most promising new structures, if any, were also relaxed in r²SCAN+rVV10, and count where it finds them clearly lower. A still lower one isn't ruled out. That near the conduction-band bottom, and at so high a charge, (−1/−3) may not lie in the gap at all, given the error of the correction for the cell's size.", "The remaining notes are on the crystal's structure and ground state.", "Learned potentials relaxed some other structures of this formula and put them higher, and DFT didn't calculate them, so one may still be lower."]}, "run_times": {"this_property": ["Our DFT code, r²SCAN single point, 2 runs (8 atoms): 8 s (48 k-points) and 13 s (192 k-points) on 4 vCPUs (AMD EPYC).", "Our DFT code, r²SCAN single point with band energies, 2 runs (8 atoms, 48 k-points): 8 s (bands at 4 k-points) and 14 s (bands at 70 k-points) on 4 vCPUs (AMD EPYC).", "Our DFT code, HSE06 single point (8 atoms, 4×4×4 k-mesh): 38 s on 16 vCPUs (AMD EPYC).", "Our DFT code, r²SCAN single point with band energies (8 atoms, 75 k-points, bands at 4 k-points): 8 s on 4 vCPUs (AMD EPYC).", "Our DFT code, r²SCAN DFPT Γ-point phonons, permittivity and Born charges with their ground state (8 atoms, 5×5×5 k-mesh, 7×7×7 k-mesh for the density and further k-points of its own for the field's response): 79 s on 16 vCPUs (AMD EPYC).", "pydefect, finite-size charge corrections, 55 runs: 2 to 5 s each on 4 vCPUs, summing to 2.2 min.", "Its runs, timed or not, include those on the perfect crystal, and the semilocal search for the defect's structures."]}}